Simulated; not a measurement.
{"formula": "MnSO4", "space_group": "Pnma", "property": "effective masses", "method": {"name": "r²SCAN+U without spin–orbit coupling or phonons, as the bare bands' conductivity masses, averaged over each edge's carriers at 300 K", "program": "The DFT code and BoltzTraP2 26.3.1"}, "notes": ["A carrier's mass is the harmonic mean over directions.", "The distance to the next band is the least at one k-point, among the states within 0.1 eV of the edge.", "The moments are held in their order, which a real crystal may have lost at 300 K. Another order, even of nearly the same energy, can halve or double a heavy mass.", "These masses can depend strongly on the U, and with the same U two codes differed by a quarter in one of our tests. Real carriers in such a crystal may hop as small polarons, which are left out.", "Coordinates of k are in the reciprocal axes of the conventional cell.", "The remaining notes are on the crystal's structure and ground state.", "In our tests on oxides of divalent Mn or Ni, the gap in r²SCAN with a U was mostly too narrow, by up to 1.8 eV.", "r²SCAN+U can choose the wrong magnetic order, or give one to a crystal that really has none."], "caution": "Some of these results are doubtful; see the notes after them.", "values": {"electron_mass_mₑ": 0.61, "electron_masses_by_direction_mₑ": {"along a": 0.58, "along c": 0.61, "along b": 0.66}, "electron_density_of_states_mass_mₑ": 0.59, "effective_density_of_conduction_states_at_300_K_per_cm3": 1.1e+19, "conduction_bottom_at": "Γ", "distance_to_the_next_conduction_band_of_its_spin_eV": 0.33, "hole_mass_mₑ": 3.8, "hole_masses_by_direction_mₑ": {"along a": 2.1, "along b": 5.6, "along c": 8.1}, "hole_density_of_states_mass_mₑ": 3.6, "effective_density_of_valence_states_at_300_K_per_cm3": 1.7e+20, "valence_top_at": "zone-boundary point k = (0, 0.5, 0)", "distance_to_the_next_valence_band_of_its_spin_eV": 0.09}, "structure": {"cell": {"a": 8.852, "b": 6.98, "c": 4.832}, "sites": [["Mn", "4a", 0, 0, 0], ["S", "4c", 0.1796, 0.25, 0.4838], ["O", "4c", 0.1264, 0.25, 0.7759], ["O", "4c", 0.349, 0.25, 0.4734], ["O", "8d", 0.1272, 0.0747, 0.3469]], "relaxed_in": "r²SCAN+U (U = 1.7 eV on Mn)", "starting_structure": "a calculated one from the Open Quantum Materials Database"}, "ground_state": {"method": "r²SCAN+U", "program": "dft", "energy_above_hull_meV_per_atom": 0, "magnetic_order": "antiferromagnetic"}, "notes_on_the_results": {"notes": ["The remaining notes are on the crystal's structure and ground state.", "In rougher runs, whose k-points may differ, another magnetic order has nearly the lowest one's energy, and a gap in r²SCAN+U that is about 0.4 eV narrower."], "on_the_method": {"known_error": "We have no test on magnets or on bands as narrow as its holes', whose masses depend strongly on the functional and the U, and whose real carriers often hop as small polarons."}}, "run_times": {"this_property": ["r²SCAN+U single point with band energies, 5 runs (24 atoms, 144 k-points, spin-polarised): from 25 s (bands at 63 k-points) to 88 s (bands at 320 k-points) on 16 vCPUs, summing to 4.7 min.", "BoltzTraP2, band interpolation and Boltzmann transport (24 atoms, 10 bands, 574 irreducible k-points): 5 s on 4 vCPUs (AMD EPYC).", "Together these used 75 vCPU-minutes."]}}